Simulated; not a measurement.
{"formula": "TiNiSn", "space_group": "F-43m", "property": "relaxed structure and ground state", "method": {"name": "BEEF-vdW", "program": "VASP 6.6.1", "in_general": "The crystal is relaxed with density functional theory in VASP, a plane-wave PAW code, using BEEF-vdW, a nonlocal van der Waals functional that was trained on molecules, solids and surfaces, with spin. DFT starts from a learned potential's guess (PET-MAD or PET-OMat) where that lies near the starting structure, and from the starting structure too where the guess goes far. A few collinear magnetic orders are tried wherever a moment survives, and the relaxation keeps the starting symmetry unless such an order lowers it. All this is at 0 K, for perfectly ordered crystals, without zero-point energy, spin–orbit coupling or a Hubbard U. VASP gives the energies, forces and stresses, and our own optimiser moves the atoms and the cell, with the stress corrected for the finite cutoff."}, "values": {"volume_Å3_per_atom": 17.77, "density_g_per_cm3": 7.02, "formation_energy_eV_per_atom": -0.474, "band_gap_eV": 0.45, "least_direct_gap_eV": 1.15, "magnetic_order": "none"}, "structure": {"cell": {"a": 5.974}, "sites": [["Ti", "4a", 0, 0, 0], ["Ni", "4c", 0.25, 0.25, 0.25], ["Sn", "4b", 0.5, 0.5, 0.5]], "relaxed_in": "BEEF-vdW", "starting_structure": "a calculated one from the Materials Project", "before_relaxation": {"space_group": "F-43m", "cell": {"a": 5.907}, "sites": [["Ti", "4a", 0, 0, 0], ["Ni", "4c", 0.25, 0.25, 0.25], ["Sn", "4b", 0.5, 0.5, 0.5]]}}, "notes_on_the_results": {"notes": ["Relaxed TiNiSn: space group F-43m, 3 atoms in the primitive cell, 17.77 Å³ per atom, 7.02 g/cm³", "Neighbours: Ti has 4 Ni at 2.59 Å and 6 Sn at 2.99 Å. Ni has 4 Sn at 2.59 Å and 4 Ti at 2.59 Å. Sn has 4 Ni at 2.59 Å and 6 Ti at 2.99 Å.", "Formation energy: −0.474 eV per atom, from hcp Ti (space group P6_3/mmc), ferromagnetic fcc Ni (space group Fm-3m) and grey Sn (space group Fd-3m).", "Magnetism: no moments survive from a start with parallel spins.", "Band gap (BEEF-vdW): 0.45 eV, indirect, from Γ to X. The least direct gap is 1.15 eV, at X."]}, "run_times": {"this_calculation": ["VASP, BEEF-vdW single point, 3 runs (3 atoms): from 23 s (8×8×8 k-mesh) to 31 s (7×7×7 k-mesh) on 16 vCPUs, summing to 80 s.", "The learned potential PET-OMat, finite-difference Hessian to precondition DFT's relaxation (3 atoms): 13 s on 4 vCPUs (AMD EPYC).", "VASP, BEEF-vdW relaxation (3 atoms, 6×6×6 k-mesh, 3 steps): 70 s on 16 vCPUs (AMD EPYC).", "VASP, BEEF-vdW single point with band energies (3 atoms, 7×7×7 k-mesh, bands at 143 k-points): 65 s on 16 vCPUs (AMD EPYC).", "Together these used 58 vCPU-minutes."]}}